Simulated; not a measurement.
{"formula": "CrMo2Se4S2", "space_group": "Pc", "property": "magnetic moments under pressure", "method": {"name": "r²SCAN+rVV10, from cells of slightly less and more volume with the shape and atoms relaxed, at 0 K", "program": "dft", "known_error": "In our tests of r²SCAN on three strongly magnetic metals, the net moment's fall with pressure was within 12% of the measured one in two of them, but three times too small in YFe₂, and in 29 crystals whose d ln m/d ln V was 1 or more, another meta-GGA found no magnetic order in half, and typically differed by a factor of two in the rest."}, "notes": ["Its molecules, chains or layers are only weakly bound to one another, so the modulus, and any slope per GPa, is rough.", "The remaining notes are on the crystal's structure and ground state.", "Without a U, r²SCAN+rVV10 can turn an insulating sulfide or selenide with moments into a metal, as r²SCAN did GaV₄S₈ in our tests, though most such metals had no gap in HSE06 either.", "r²SCAN+rVV10 can give a metal moments that are too large, or that the real one lacks, and can choose the wrong order."], "values": {"log_moment_slope_with_log_volume": 0.49, "hydrostatic_bulk_modulus_GPa": 37.9}, "structure": {"cell": {"a": 19.024, "b": 3.267, "c": 5.654, "beta": 95.69}, "sites": [["Cr", "2a", 0, 0.2468, 0], ["Mo", "2a", 0.3255, 0.25, 0.7762], ["Mo", "2a", 0.6719, 0.25, 0.5584], ["Se", "2a", 0.2373, 0.2499, 0.4134], ["Se", "2a", 0.4137, 0.25, 0.4722], ["Se", "2a", 0.5838, 0.25, 0.8624], ["Se", "2a", 0.7602, 0.2498, 0.9213], ["S", "2a", 0.0749, 0.2537, 0.6918], ["S", "2a", 0.9249, 0.2535, 0.6417]], "relaxed_in": "r²SCAN+rVV10", "starting_structure": "a calculated one from the Alexandria database"}, "ground_state": {"method": "r²SCAN+rVV10", "program": "dft", "energy_above_hull_meV_per_atom": 93, "magnetic_order": "antiferromagnetic"}, "notes_on_the_results": {"notes": ["With 2% less and more volume (steps of 0.02 in ln V), and the shape and atoms relaxed, in the same magnetic order, the pressure changes by +0.85 and −0.66 GPa, which is a bulk modulus of 37.9 GPa. Each 1% of volume changes a by 0.76%, b by 0.12% and c by 0.11%, and the angles too.", "The integral of the spin density's size, which is 0.28 μB per atom, changes by −1.02% when squeezed and by +0.95% when stretched, so d ln m/d ln V is 0.49.", "The remaining notes are on the crystal's structure and ground state.", "The crystal's structure is within 0.1 Å of space group R3m.", "The crystal's relaxation began in space group P3m1 with 9 atoms in the primitive cell, and didn't keep that symmetry.", "The ground state's Fermi level lies about 0.8 eV below a gap of about 0.6 eV, with 4 holes between them for every 36 atoms."]}, "run_times": {"this_property": ["r²SCAN+rVV10 relaxation in a fixed cell, 9 runs (36 atoms, 140 k-points, spin-polarised): from 2.1 min (1 step) to 5.4 min (6 steps) on 16 vCPUs (AMD EPYC), summing to 32 min."]}}